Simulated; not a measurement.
{"title": "Diffusion of Sc through NbAl₃, by Al vacancies", "series": ["Guests in NbAl₃, on the Al site", "Sc in intermetallic compounds, on a host atom's site"], "method": "Plane-wave PAW DFT in our DFT code, in a neutral periodic cell of the ideal crystal, of fixed size, at 0 K, with no zero-point energy or spin–orbit coupling. The learned potential PET-OMat-S 1.0 proposed starting structures, and gives none of the values. r²SCAN relaxed them with quicker settings: a 2×2×2 k-mesh, a smearing of 0.2 eV, coarser grids, larger cores for a host's late metals, and plane waves that fade out around 390 eV. r²SCAN's energies are single points at those structures, on a 6×6×5 mesh (interpolated from a coarser one) with that cutoff at 390 eV and a search for lower electronic and magnetic states, and are extrapolated from a smearing of 0.1 eV to none. PBEsol, RPBE and optB86b-vdW gave single points on the coarse mesh, with spin only where r²SCAN has moments and with those structures stretched to each one's own lattice, and take r²SCAN's correction for the mesh.", "search": "The potential found 18 forms and tried 58 paths between them. r²SCAN then made 16 relaxations, screened the saddles that could matter by single points, and made 5 climbing-image elastic bands, from bent starts. No saddle's vibrations were calculated. The search allows one vacancy, within 5.2 Å of the guest, and at most one host atom on a wrong site, so it leaves out clusters of vacancies. This is diffusion through the perfect lattice, while in a real film grain boundaries are often much faster.", "definitions": "The migration barrier is the highest saddle of the lowest path found on which the guest can travel without end, over the defect's lowest form. The pair has to travel as a whole, so the vacancy must also get round the guest, or leave it and come back. A binding energy is positive where the two attract. The activation energies are the highest saddle over the lone guest on its site, with and without the cost of making the vacancy, and hold at low temperature while few guests are paired. But where a vacancy costs less than the binding energy, most guests on these sites are paired in equilibrium, so the one with equilibrium vacancies counts from the pair, and equals the migration barrier. Clusters aren't allowed for. A guest that prefers another sort of site has to pay that difference too. A removed host atom goes to a reservoir at either of two limits. Each is where the host meets that pure element (body-centred cubic Nb; face-centred cubic Al) or, if that comes first, where the other element's vacancies cost nothing. Each method has its own limits, which are named as in r²SCAN. These are outer bounds, which ignore antisites, the host's other compounds and any that the guest would form. A relaxation volume is by how much the defect would swell the crystal at a fixed shape (which the bulk modulus also assumes), and directions are on the conventional cell's three axes.", "known_errors": "Against measurements, the main method's activation energies with equilibrium vacancies, taken at a pure element's chemical potential or midway between the two and not at these records' narrower limits, were 51% off on average (2.25 eV, and at worst 101% too high, for Mo in MoSi₂) for 10 cases in TiC, ZrC, NbC, NiAl, MoSi₂, TiSi₂, CoSi₂ and TiN, and 9 were too high. That misses our mark for the values. The other functionals erred alike. The cell's size and the search's limits explain a part. The rest, which wasn't tested, is probably that real samples are off stoichiometry, and diffuse by clusters of defects or along boundaries. So diffusion in a real film may be many decades faster. The barrier wasn't checked apart from the other terms. In tests, a final mesh 1.6 times as dense moved 9 barriers by 0.01 eV on average (0.4% of their size, and 0.03 eV at most), and 21 vacancies' formation energies by 0.03 eV on average (1.4% of their size, and 0.13 eV at most). Cells of twice the size moved 14 barriers by 0.09 eV on average (3.0% of their size, and 0.39 eV at most), and 12 vacancies' formation energies by 0.07 eV on average (2.3% of their size, and 0.29 eV at most). VASP in our DFT code's place moved 7 barriers by 0.01 eV on average (0.3% of their size, and 0.02 eV at most), and 4 vacancies' formation energies by 0.01 eV on average (0.3% of their size, and 0.02 eV at most). The search can miss a lower path or form. Of 53 routes that a test searched again, twice as hard and with other potentials, 4 ended with a saddle or a resting form over 0.1 eV lower, and 2 with one that much higher, by up to 23% of the barrier. Binding energies are less sure in proportion. The denser mesh moved 7 of them by 0.03 eV on average (9% of their size, and 0.06 eV at most), and the larger cells moved 10 by 0.04 eV (10%, and 0.14 eV at most).", "host": {"name": "NbAl₃", "structure": "TiAl₃ type", "space_group": "I4/mmm (139)", "r²SCAN lattice constants, Å": [3.835, 3.835, 8.579], "r²SCAN bulk modulus, GPa": 136, "supercell": "108 sites, at least 11.5 Å from their images", "formation energy, eV per atom": {"r²SCAN": -0.48, "PBEsol": -0.42, "RPBE": -0.42, "optB86b-vdW": -0.42}, "r²SCAN mean Bader charges, e": {"Nb": -0.58, "Al": 0.19}, "r²SCAN chemical potentials, in eV from the pure elements'": {"Nb-rich": {"Nb": 0.0, "Al": -0.64}, "Al-rich": {"Nb": -1.93, "Al": 0.0}}}, "values": {"migration barrier, eV": {"r²SCAN": 1.36, "PBEsol": 1.2, "RPBE": 1.15, "optB86b-vdW": 1.16}, "vacancy's formation energy, eV": {"against pure Al": {"r²SCAN": 2.42, "PBEsol": 2.29, "RPBE": 2.06, "optB86b-vdW": 2.18}, "Nb-rich": {"r²SCAN": 1.78, "PBEsol": 1.73, "RPBE": 1.5, "optB86b-vdW": 1.62}, "Al-rich": {"r²SCAN": 2.42, "PBEsol": 2.29, "RPBE": 2.06, "optB86b-vdW": 2.18}}, "activation energy with equilibrium vacancies, eV": {"Nb-rich": {"r²SCAN": 3.12, "PBEsol": 2.91, "RPBE": 2.63, "optB86b-vdW": 2.76}, "Al-rich": {"r²SCAN": 3.76, "PBEsol": 3.48, "RPBE": 3.19, "optB86b-vdW": 3.32}}, "binding energy of the lowest pair, eV": {"r²SCAN": 0.02, "PBEsol": 0.01, "RPBE": 0.02, "optB86b-vdW": 0.01}, "activation energy at a fixed concentration of vacancies, eV": {"r²SCAN": 1.33, "PBEsol": 1.19, "RPBE": 1.14, "optB86b-vdW": 1.15}, "the path's highest hop that moves the guest": {"in which": "the guest moves 0.95 Å", "its top over the lowest pair, eV": {"r²SCAN": 0.34, "PBEsol": 0.28, "RPBE": 0.28, "optB86b-vdW": 0.3}}, "directions": "That barrier is for travel within the (0 0 1) plane or any equivalent. A vacancy that goes further than 5.2 Å from the guest wasn't tried, and might open more directions at that barrier.", "migration barrier in all three dimensions (an upper bound), eV": {"r²SCAN": 1.82, "PBEsol": 1.7, "RPBE": 1.6, "optB86b-vdW": 1.61}, "agreement": "r²SCAN, PBEsol, RPBE and optB86b-vdW put the migration barrier from 1.15 to 1.36 eV, a spread of 15% of r²SCAN's value."}, "rates": {"about": "Each is log₁₀ of a rate in s⁻¹, as ν exp(−E/kT) with that functional's energy. ν is 5.8 THz, the frequency in a sine-shaped well of the limiting hop's r²SCAN height, length and mass. That leaves out the entropy and the number of equivalent hops, which can add two or more decades, and an error of 0.1 eV is 0.75 decades at 400 °C.", "one pair's passages over the highest saddle": {"100 °C": {"r²SCAN": -5.6, "PBEsol": -3.5, "RPBE": -2.8, "optB86b-vdW": -2.9}, "400 °C": {"r²SCAN": 2.6, "PBEsol": 3.8, "RPBE": 4.1, "optB86b-vdW": 4.1}, "800 °C": {"r²SCAN": 6.4, "PBEsol": 7.1, "RPBE": 7.3, "optB86b-vdW": 7.3}}}, "the lowest form, in r²SCAN": {"form": "The guest is on a site of Al, 0.03 Å from its centre. Empty site: Al (5.0 Å from the guest).", "guest's nearest atoms' distances, Å": {"Nb": [2.8, 2.81, 2.81, 2.82], "Al": [2.89, 2.89, 2.91, 2.91, 2.92, 2.92, 2.92, 2.92]}, "guest's Bader charge, e": 1.28, "guest's Bader volume, Å³": 10.8, "guest's moment, μB": 0.0, "relaxation volume, Å³": 5.4, "atoms around the guest (x y z from it, Å)": "Nb 1.98 -1.98 0.01; Nb -2.00 -1.98 0.03; Nb 1.98 2.00 0.03; Nb -1.99 1.99 0.03; Al 0.00 1.96 -2.12; Al -1.96 0.00 -2.12; Al 1.94 0.01 2.16; Al -0.01 -1.94 2.16; Al 1.94 -0.02 -2.17; Al 0.02 -1.94 -2.18; Al -0.01 1.96 2.17; Al -1.96 0.01 2.17"}, "the highest saddle, in r²SCAN": {"on a hop in which": "an atom of Al moves 2.36 Å", "that atom's nearest atoms' distances, Å": {"Al": [2.63, 2.72, 2.78, 2.93, 3.1], "Nb": [2.64, 2.68], "Sc": [2.85]}, "guest's nearest atoms' distances, Å": {"Al": [2.75, 2.79, 2.85, 2.86, 2.9, 2.92, 2.97, 2.97, 3.48], "Nb": [2.86, 2.9, 2.99, 3.03]}, "guest's moment, μB": 0.0, "relaxation volume, Å³": 7.8, "atoms around the guest (x y z from it, Å)": "Al -1.78 2.10 -0.02; Al 2.00 -1.94 -0.01; Al -1.01 -2.66 0.03; Nb -1.75 0.16 -2.25; Al -1.74 0.11 2.27; Nb 0.21 -1.81 2.26; Al 2.08 2.02 -0.01; Al 0.17 -1.83 -2.27; Al 0.18 2.04 -2.14; Al 2.09 0.11 2.11; Nb 0.18 2.05 2.16; Nb 2.10 0.11 -2.17; Al -3.48 0.03 0.00"}, "path": {"about": "Energies here are r²SCAN's with the quicker settings, over form A, which is the lowest with the final ones. These hops can be repeated without end, and each round advances the guest by 1.92 Å along [1 0 0] on average.", "forms": {"A": {"energy, eV": 0.0, "form": "The guest is on a site of Al, 0.03 Å from its centre. Empty site: Al (5.0 Å from the guest)."}, "B": {"energy, eV": 0.32, "form": "The guest lies off the sites, 0.88 Å from the nearest. Empty sites: Al (0.9 Å from the guest), Al (1.8 Å from the guest)."}, "C": {"energy, eV": 1.03, "form": "The guest is on a site of Al, 0.01 Å from its centre. Empty site: Al (3.8 Å from the guest)."}}, "hops": [{"from": "B", "to": "C", "in which": "an atom of Al moves 2.36 Å", "top, eV": 1.35}, {"from": "C", "to": "B", "in which": "an atom of Al moves 2.36 Å", "top, eV": 1.35}, {"from": "B", "to": "B", "in which": "the guest moves 0.95 Å", "top, eV": 0.34}]}, "run_times": ["r²SCAN relaxation of the perfect supercell, in our DFT code (108 atoms): 38 s on 16 vCPUs (AMD EPYC).", "r²SCAN single points at the full cutoff, on the fine mesh with a search for lower electronic states, and on the coarse mesh, in our DFT code, 8 runs (107 to 108 atoms): 23 to 34 s each on one H100.", "single points in PBEsol, RPBE, optB86b-vdW, in our DFT code, 4 runs (107 to 108 atoms): 9 to 25 s each on one H100.", "relaxations of a reference crystal or molecule in each functional, in our DFT code, 8 runs (1 to 4 atoms): 5 to 50 s each on 8 vCPUs (AMD EPYC, Intel Xeon).", "a search for forms and paths with the learned potential PET-OMat-S 1.0, which only proposes structures (107 atoms): 346 s on 8 vCPUs (AMD EPYC).", "a stretch of the search for the lowest path, which is many r²SCAN relaxations and elastic bands, in our DFT code (107 atoms): 111 s on one H100.", "a search for single sites' forms with the learned potential PET-OMat-S 1.0, which only proposes structures, 2 runs (107 to 108 atoms): 59 to 276 s each on 4 vCPUs (AMD EPYC).", "r²SCAN relaxations of one site, in our DFT code, 2 runs (107 to 108 atoms): 108 to 128 s each on 8 vCPUs (AMD EPYC, AMD EPYC 9755)."]}